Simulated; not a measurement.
{"formula": "Y6RuPd5", "space_group": "Cmmm", "property": "electric field gradients and quadrupole couplings", "method": {"name": "r²SCAN", "program": "dft", "known_error": "In our tests on 74 crystals, 83 quadrupole couplings of various elements lay typically 10% from the measured ones, and within 25% four times in five, though small ones can be far off."}, "caution": "Some of these results are doubtful; see the notes after them.", "structure": {"cell": {"a": 4.933, "b": 14.767, "c": 6.943}, "sites": [["Y", "4k", 0, 0, 0.2444], ["Y", "8n", 0, 0.3362, 0.2469], ["Ru", "2b", 0.5, 0, 0], ["Pd", "2c", 0.5, 0, 0.5], ["Pd", "4i", 0, 0.1665, 0], ["Pd", "4j", 0, 0.1681, 0.5]], "relaxed_in": "r²SCAN", "starting_structure": "a calculated one from the Alexandria database"}, "values": {"sites": null}, "ground_state": {"method": "r²SCAN", "program": "dft", "energy_above_hull_meV_per_atom": 32, "magnetic_order": "none"}, "notes_on_the_results": {"notes": ["The gradients are for atoms at rest. Vzz is the tensor's principal value of largest size, in 10²¹ V/m², and η its asymmetry. C_Q is the size of eQVzz/h, for ¹⁰⁵Pd, which has spin 5/2 and Q = +660 mb (Stone, IAEA, INDC(NDS)-0833, 2021). A site's number counts its element's sites in the structure's order. None is given as a value, since a gradient at Pd didn't settle.", "At Pd1, Vzz = −3.86 along c and η = 0.46, so ¹⁰⁵Pd has C_Q = 61.7 MHz and its highest NQR line at 17.8 MHz.", "At Pd2, Vzz = +1.81 along c and η = 0.22, so ¹⁰⁵Pd has C_Q = 28.9 MHz and its highest NQR line at 8.60 MHz. A coarser mesh of k-points changes it by 7%.", "The gradient at Pd3 didn't settle, since its Vzz of about +0.31 changes by 0.34 on a coarser mesh of k-points.", "By Löwdin's projections, Pd1's d orbitals hold 9.32 electrons, and dxy + dx²−y² − (dxz + dyz)/2 − dz² is +0.02, with z along the axis of Vzz; Pd2's d orbitals hold 9.32 electrons, and dxy + dx²−y² − (dxz + dyz)/2 − dz² is 0.00, with z along the axis of Vzz. These counts move charge from anions to cations, so they compare only between sites with like neighbours, and to about 0.03 electron. A positive imbalance makes Vzz more positive, but uneven p orbitals, which aren't counted, often outweigh it.", "Vzz at other sites: Y1 −1.47, Y2 −1.01, Ru +0.74 (with η = 0.88, so of unsure sign). Vzz at Ru is unsure, since it changes much with the k-points.", "At another element's site that isn't called unsure, a coarser mesh of k-points may change the gradient by up to a quarter, or by 0.04 × 10²¹ V/m² where it is small."]}, "run_times": {"this_property": ["r²SCAN single point with electric field gradients, 2 runs (12 atoms): 7 s (360 k-points) and 10 s (756 k-points) on 16 vCPUs (AMD EPYC).", "r²SCAN single point (12 atoms, 360 k-points): 15 s on 16 vCPUs (AMD EPYC).", "Together these used 8.5 vCPU-minutes."]}}